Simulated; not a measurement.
{"formula": "Ca2Co12P7", "space_group": "P-6", "property": "magnetic moments under pressure", "method": {"name": "r²SCAN, from cells of slightly less and more volume with the shape and atoms relaxed, at 0 K", "program": "dft", "known_error": "In our tests of r²SCAN on three strongly magnetic metals, the net moment's fall with pressure was within 12% of the measured one in two of them, but three times too small in YFe₂, and in 29 crystals whose d ln m/d ln V was 1 or more, another meta-GGA found no magnetic order in half, and typically differed by a factor of two in the rest."}, "notes": ["The remaining notes are on the crystal's structure and ground state.", "r²SCAN can give a metal moments that are too large, or that the real one lacks, and can choose the wrong order."], "structure": {"cell": {"a": 8.929, "c": 3.592}, "sites": [["Ca", "1a", 0, 0, 0], ["Ca", "1d", "1/3", "2/3", 0.5], ["Co", "3j", 0.093, 0.391, 0], ["Co", "3j", 0.3938, 0.2166, 0], ["Co", "3k", 0.0505, 0.7647, 0.5], ["Co", "3k", 0.5476, 0.1246, 0.5], ["P", "1e", "2/3", "1/3", 0], ["P", "3j", 0.0794, 0.6347, 0], ["P", "3k", 0.264, 0.0428, 0.5]], "relaxed_in": "r²SCAN", "starting_structure": "a measured one from the Crystallography Open Database"}, "values": {"log_moment_slope_with_log_volume": 1.37, "hydrostatic_bulk_modulus_GPa": 182}, "ground_state": {"method": "r²SCAN", "program": "dft", "energy_above_hull_meV_per_atom": 0, "magnetic_order": "ferromagnetic"}, "notes_on_the_results": {"notes": ["With 2% less and more volume (steps of 0.02 in ln V), and the shape and atoms relaxed, in the same magnetic order, the pressure changes by +3.83 and −3.45 GPa, which is a bulk modulus of 182 GPa. Each 1% of volume changes a by 0.30% and c by 0.40%.", "The integral of the spin density's size, which is 0.47 μB per atom, changes by −2.79% when squeezed and by +2.71% when stretched, so d ln m/d ln V is 1.37. The net moment changes by −0.159 and +0.145 μB per formula unit."]}, "run_times": {"this_property": ["r²SCAN relaxation in a fixed cell, 5 runs (21 atoms, 504 k-points, spin-polarised): from 1.8 min (2 steps) to 3.3 min (4 steps) on 16 vCPUs (AMD EPYC), summing to 12 min."]}}